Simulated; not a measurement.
{"formula": "AgSnCl6", "space_group": "C2/m", "property": "relaxed structure and formation energy", "method": {"name": "r²SCAN+rVV10", "program": "dft", "known_error": "On layered crystals in our tests, it missed measured formation enthalpies by 0.08 eV per atom and volumes by 1.9% on average. Its competing phases and elements may have used any of our builds. Put on one zero, their energies agreed within 0.13 meV per atom in nine of ten, but about one magnetic run in fifty ended in another state."}, "notes": ["A learned potential took the relaxation's first steps, and DFT finished it. No distortion of lower symmetry was looked for, except any that an order of spins or orbitals brings, so the crystal may be unstable against one.", "The values with spin–orbit coupling rest on a further run, with no atom moved and the spins started along c. All the others leave it out.", "The hull is built from a list of measured and predicted phases of these elements, in the same method. Most of those were relaxed by a learned potential and then loosely by DFT, which in a few left the potential's cell as it was.", "In our tests the cohesive energies of 22 transition metals missed by 0.4 eV per atom on average, and a compound carries its elements' errors in proportion.", "A label such as Cl1 counts that element's sites, in the structure's order.", "The formation energy is relative to fcc Ag, grey Sn and Cl₂ molecules.", "Our list of phases has no other structure of this formula, so none was compared.", "Its gap is called direct or indirect in the zone of the magnetic cell, which is twice as large as the crystal's primitive cell and folds its bands.", "Without a U, the gap in r²SCAN+rVV10 of a compound with moments on an open d shell can be several times too narrow.", "r²SCAN+rVV10 can choose the wrong magnetic order, or give one to a crystal that really has none."], "structure": {"cell": {"a": 6.413, "b": 10.588, "c": 6.421, "beta": 111.76}, "sites": [["Ag", "2a", 0, 0, 0], ["Sn", "2d", 0, 0.5, 0.5], ["Cl", "4i", 0.2761, 0, 0.724], ["Cl", "8j", 0.247, 0.1614, 0.2473]], "relaxed_in": "r²SCAN+rVV10", "before_relaxation": {"source": "a calculated one from the Alexandria database", "space_group": "C2/m", "cell": {"a": 6.86, "b": 11.598, "c": 6.891, "beta": 115.45}, "sites": [["Ag", "2a", 0, 0, 0], ["Sn", "2d", 0, 0.5, 0.5], ["Cl", "4i", 0.2952, 0, 0.7042], ["Cl", "8j", 0.2431, 0.148, 0.2443]]}}, "values": {"formation_energy_eV_per_atom": -0.954, "energy_above_hull_meV_per_atom": 2, "cohesive_energy_eV_per_atom": 2.77, "band_gap_eV": 0.62, "gap_is_direct": false, "least_direct_gap_eV": 0.69, "density_g_per_cm3": 3.6, "volume_Å3_per_atom": 25.31, "magnetic_order": "antiferromagnetic", "kind_of_order_is_decided_in_this_method": true, "net_moment_μB_per_formula_unit": 0.0, "formation_energy_with_spin_orbit_eV_per_atom": -0.951, "band_gap_with_spin_orbit_eV": 0.62, "dimensions_of_bonding": 2, "is_polar": false, "nearest_neighbours_Å": {"Sn–Cl": 2.38, "Ag–Cl": 2.47}, "neighbours": {"Ag": "6 Cl (4 at 2.47 and 2 at 2.93 Å) [AgCl₆ octahedron, uneven bonds]", "Sn": "6 Cl (2 at 2.38 and 4 at 2.50 Å) [SnCl₆ octahedron, angles 86 to 94°]", "Cl1": "1 Sn at 2.38 Å and 1 Ag at 2.93 Å (Sn–Cl–Ag 180°)", "Cl2": "1 Ag at 2.47 Å and 1 Sn at 2.50 Å (Ag–Cl–Sn 93°)"}, "shortest_distances_of_other_pairs_Å": {"Ag–Sn": 3.6}, "lowest_mixture_of_other_formulas": [{"formula": "SnCl4", "space_group": "P2_1/c", "share_of_atoms": 0.625, "formation_energy_eV_per_atom": -1.183, "structure_is_from": "the Materials Project"}, {"formula": "Ag3Cl5", "space_group": "C2/m", "share_of_atoms": 0.333, "formation_energy_eV_per_atom": -0.621, "structure_is_by_analogy": true}, {"formula": "Cl2", "space_group": "Cmce", "share_of_atoms": 0.042, "formation_energy_eV_per_atom": -0.207, "structure_is_from": "the Materials Project"}], "energy_above_that_mixture_meV_per_atom": 2}, "notes_on_the_results": {"notes": ["Through its 6 Cl, Ag shares edges with 2 Sn, and corners with 2 Sn. Through its 6 Cl, Sn shares edges with 2 Ag, and corners with 2 Ag.", "The strongest bonds, judged by their lengths, form layers, and the shortest contact between those is Cl–Cl at 3.60 Å."]}, "run_times": {"relaxation_and_ground_state": ["The learned potential PET-MAD, first guess at the structure, which DFT may not use (8 atoms): 13 s on 4 vCPUs (AMD EPYC).", "r²SCAN+rVV10 single point, 6 runs (8 atoms): from 7 s (63 k-points, light settings) to 12 s (90 k-points, spin-polarised, light settings) on 4 vCPUs (Intel Xeon), summing to 61 s.", "r²SCAN+rVV10 single point, 10 runs (spin-polarised): from 5 s (16 atoms, 32 k-points, light settings) to 16 s (16 atoms, 64 k-points, light settings) on 16 vCPUs, summing to 1.7 min.", "r²SCAN+rVV10 relaxation, 3 runs (spin-polarised): from 8 s (8 atoms, 6×6×6 k-mesh, 2 steps) to 37 s (16 atoms, 108 k-points, 5 steps) on 16 vCPUs, summing to 57 s.", "r²SCAN+rVV10 single point with band energies, 3 runs (16 atoms, spin-polarised): from 11 s (32 k-points, bands at 14 k-points) to 61 s (108 k-points, bands at 68 k-points) on 16 vCPUs (Intel Xeon), summing to 1.8 min.", "r²SCAN+rVV10+SOC single point with band energies (16 atoms, 32 k-points, bands at 14 k-points): 68 s on 16 vCPUs (Intel Xeon).", "Together these used 95 vCPU-minutes."]}}